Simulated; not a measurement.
{"formula": "Sc5Mg2Pd2Au", "space_group": "P4/mbm", "property": "electric field gradients and quadrupole couplings", "method": {"name": "r²SCAN", "program": "our DFT code", "known_error": "These runs use's own PAW data, which differ from the ground state's."}, "notes": ["The gradients are for atoms at rest. Vzz is the tensor's principal value of largest size. A coupling is the size of eQVzz/h, for the isotope's tabulated quadrupole moment Q (Stone, IAEA, INDC(NDS)-0833, 2021). A site's number counts its element's sites in the structure's order.", "Spin–orbit coupling is left out, which can move the gradients at and beside Au. In our tests it moved some heavy elements' by next to nothing, and Bi's in Bi₂Se₃ by over half."], "caution": "Some of these results are doubtful; see the notes after them.", "values": {"sites": {"Sc1": {"Vzz_1e21_V_per_m2": 3.86, "asymmetry": 0.57, "isotope": "45Sc", "quadrupole_coupling_size_MHz": 20.5, "highest_NQR_line_MHz": 4.25}, "Sc2": {"Vzz_1e21_V_per_m2": 3.67, "asymmetry": 0.68, "isotope": "45Sc", "quadrupole_coupling_size_MHz": 19.5, "highest_NQR_line_MHz": 3.97}, "Mg": {"Vzz_1e21_V_per_m2": -0.5, "asymmetry": 0.69, "isotope": "25Mg", "quadrupole_coupling_size_MHz": 2.42, "highest_NQR_line_MHz": 0.674}, "Pd": {"Vzz_1e21_V_per_m2": 9.94, "asymmetry": 0.76, "isotope": "105Pd", "quadrupole_coupling_size_MHz": 159, "highest_NQR_line_MHz": 43.6}, "Au": {"Vzz_1e21_V_per_m2": 13.0, "asymmetry": 0.0, "Vzz_axis": "along c", "isotope": "197Au", "quadrupole_coupling_size_MHz": 172, "highest_NQR_line_MHz": 86.1}}}, "structure": {"cell": {"a": 11.257, "c": 3.379}, "sites": [["Sc", "2c", 0, 0.5, 0.5], ["Sc", "8j", 0.069, 0.1959, 0.5], ["Mg", "4g", 0.174, 0.674, 0], ["Pd", "4g", 0.3679, 0.8679, 0], ["Au", "2a", 0, 0, 0]], "relaxed_in": "r²SCAN", "starting_structure": "a calculated one from the Alexandria database"}, "ground_state": {"method": "r²SCAN", "program": "our DFT code", "energy_above_hull_meV_per_atom": 43, "magnetic_order": "none"}, "notes_on_the_results": {"notes": ["At Au, a coarser mesh of k-points changes the gradient by 20%.", "By Löwdin's projections in our DFT code, Au's d orbitals hold 9.57 electrons, and dxy + dx²−y² − (dxz + dyz)/2 − dz² is 0.00, with z along the axis of Vzz. These counts move charge from anions to cations, so they compare only between sites with like neighbours, and to about 0.03 electron. A positive imbalance makes Vzz more positive, but uneven p orbitals, which aren't counted, often outweigh it.", "The gradient at Pd is what is left of large parts that cancel. In our repeats of gradients over 0.3 × 10²¹ V/m² that passed our other checks, our DFT code's and VASP's sizes differed by over a quarter at 3 of 36 sites of Pd.", "The gradient at Au is less sure than the known error says. Those of linear gold(I) were 11 to 38% too small, and those of square-planar gold(III) up to 1.9 mm/s off, most of all where the measured one is near zero.", "At Sc1, Sc2, Mg and Pd, a coarser mesh of k-points may change the gradient by up to a quarter, or by 0.04 × 10²¹ V/m² where it is small."]}, "run_times": {"this_property": ["Our DFT code, r²SCAN single point with electric field gradients (20 atoms, 416 k-points): 3.8 min on 4 vCPUs (Intel Xeon).", "Our DFT code, r²SCAN single point with electric field gradients on a coarser k-mesh as a check (20 atoms, 256 k-points): 1.7 min on 4 vCPUs (Intel Xeon).", "Our DFT code, r²SCAN single point (20 atoms, 256 k-points): 49 s on 16 vCPUs (Intel Xeon).", "Together these used 35 vCPU-minutes."]}}